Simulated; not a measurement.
{"formula": "Sr2IrPt3Si4", "space_group": "P-4m2", "property": "orbital make-up of the electronic states", "method": {"name": "r²SCAN, with Löwdin's projections of the states", "program": "our DFT code", "known_error": "In our tests on 61 crystals, our DFT code and VASP agreed within 0.05 eV on a centre and 1 point on a share nine times in ten, but another choice of orbitals often changes a share by 10 to 60% of itself, and typically moves a centre by 0.1 eV, or by 0.3 for an early metal's d and 0.7 for a metal's p."}, "notes": ["Our DFT code projects the states on free atoms' orbitals, made orthogonal by Löwdin's method, and our own script averages over energy, so counts and shares are approximate.", "A shell's centre is the mean energy of the middle 80% of its filled states, over all its element's atoms, and its marks are the means around their 10% and 90% points. Its count includes its share of the bonds, so a formally empty shell has one too.", "Energies are from the Fermi level, and states are counted down to −12 eV, or −17 for Si 3p. A shell may have gaps between its marks, so its centre is a mean and needn't be a level. Weight in a distant band can pull a mark far out, and the centre too.", "Densities of states are of both spins, and are converged to about 5%, except beside narrow peaks and in dips. Those at the Fermi level are averaged over about 0.1 eV, so beside a steep edge they take in its tail.", "The rest of the states lies in shells that aren't named, such as most elements' outer s, or in no orbital, as between the atoms. Most metals' empty p shells aren't projected on, so their neighbours' counts and shares take in part of that weight.", "The empty d shell of Sr is projected on for the shares, and not for the counts.", "The d shell of Sr is wide enough to take in part of the neighbours' states, so its weight at the Fermi level can be too high.", "These states are calculated without spin–orbit coupling, which would split Ir 5d and Pt 5d."], "structure": {"cell": {"a": 4.184, "c": 10.26}, "sites": [["Sr", "2g", 0, 0.5, 0.2554], ["Ir", "1a", 0, 0, 0], ["Pt", "1b", 0.5, 0.5, 0], ["Pt", "2g", 0, 0.5, 0.6244], ["Si", "1c", 0.5, 0.5, 0.5], ["Si", "1d", 0, 0, 0.5], ["Si", "2g", 0, 0.5, 0.8709]], "relaxed_in": "r²SCAN", "starting_structure": "a calculated one from the Alexandria database"}, "values": {"filled_shells": {"Ir 5d": {"electrons_per_atom": 8.2, "centre_eV": -3.46, "lower_mark_eV": -6.0, "upper_mark_eV": -1.7}, "Pt 5d": {"electrons_per_atom": 9.0, "centre_eV": -4.4, "lower_mark_eV": -6.4, "upper_mark_eV": -2.3}, "Si 3p": {"electrons_per_atom": 3.0, "centre_eV": -3.96, "lower_mark_eV": -7.1, "upper_mark_eV": -0.6}}, "states_at_the_fermi_level_per_eV_per_atom": 0.35, "mean_states_per_eV_per_atom_in_ranges_from_the_fermi_level": {"−1.5 to 0 eV": 0.4, "−0.3 to 0 eV": 0.37, "0 to 0.3 eV": 0.42, "0 to 1.5 eV": 0.4}, "shares_at_the_fermi_level_percent": {"Si 3p": 37, "Sr 4d": 20, "Pt 5d": 19, "Ir 5d": 13, "the rest": 11}, "states_at_the_fermi_level_per_eV_per_atom_of_its_element": {"Sr 4d": 0.36, "Ir 5d": 0.46, "Pt 5d": 0.22, "Si 3p": 0.32}}, "ground_state": {"method": "r²SCAN", "program": "our DFT code", "energy_above_hull_meV_per_atom": 30, "magnetic_order": "none"}, "notes_on_the_results": {"notes": ["Within 1.5 eV of the Fermi level the density of states, per eV and atom and averaged over about 0.1 eV, is highest (0.56) at −0.50 eV. Within 1.5 eV of the Fermi level it is lowest (0.27) at the upper end of that range."]}, "run_times": {"this_property": ["Our DFT code, r²SCAN single point with density of states, 2 runs (10 atoms, 324 k-points, 1,792-point k-mesh for the density of states): 22 to 24 s each on 16 vCPUs (AMD EPYC).", "Of these, the runs added for the analysis of the shells (methods run: r²SCAN) used 5.9 vCPU-minutes.", "Of these, the runs added for the analysis of the Fermi level (methods run: r²SCAN) used 6.4 vCPU-minutes.", "A calculation may also rest on runs that weren't added for it."]}}